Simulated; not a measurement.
{"formula": "Y2CoRuSi2", "space_group": "P-4m2", "property": "relaxed structure and formation energy", "method": {"name": "r²SCAN", "program": "dft", "known_error": "On magnetic metals in our tests, it missed measured formation enthalpies by 0.08 eV per atom and volumes by 2% on average. Its competing phases and elements may have used any of our builds. Put on one zero, their energies agreed within 0.13 meV per atom in nine of ten, but about one magnetic run in fifty ended in another state."}, "notes": ["A learned potential took the relaxation's first steps, and DFT finished it. No distortion of lower symmetry was looked for, except any that an order of spins or orbitals brings, so the crystal may be unstable against one.", "In our tests the cohesive energies of 22 transition metals missed by 0.4 eV per atom on average, and a compound carries its elements' errors in proportion.", "The states at the Fermi level are averaged over about 0.1 eV.", "Our list of phases has no other structure of this formula, so none was compared.", "r²SCAN puts the magnetic metals Cr, Fe and Co too low in energy beside many of their compounds, so one that has been made can seem unstable, most of all where that element is among its competing phases. In our tests, the formation energies of CoSb, Co₂P, Zr₂Co, HfCo₂, FeGe, FeSi and Cr₃Si lay about 0.1 to 0.2 eV per atom above measured ones, but those of Pt's alloys with Cr or Fe (CrPt₃, FePt, FePt₃ and Fe₃Pt) lay about as far below."], "caution": "Some of these results are doubtful; see the notes after them.", "values": {"formation_energy_eV_per_atom": -0.795, "energy_above_hull_meV_per_atom": 4, "cohesive_energy_eV_per_atom": 5.56, "band_gap_eV": 0.0, "states_at_fermi_level_per_eV_per_atom": 0.43, "unenhanced_sommerfeld_coefficient_mJ_per_K2_per_mol_of_atoms": 1.01, "density_g_per_cm3": 6.0, "volume_Å3_per_atom": 18.18, "magnetic_order": "ferromagnetic", "kind_of_order_is_decided_in_this_method": true, "net_moment_μB_per_formula_unit": 0.09, "dimensions_of_bonding": 3, "is_polar": false, "nearest_neighbours_Å": {"Co–Si": 2.38, "Ru–Si": 2.38, "Y–Co": 2.95}, "neighbours": {"Y": "2 Co at 2.95 Å, 2 Ru at 2.95 Å, 6 Si (4 at 3.00, 1 at 3.27 and 1 at 3.39 Å) and 4 Y at 3.72 Å", "Co": "4 Si at 2.38 Å, 4 Ru at 2.86 Å and 4 Y at 2.95 Å", "Ru": "4 Si at 2.38 Å, 4 Co at 2.86 Å and 4 Y at 2.95 Å", "Si": "2 Co at 2.38 Å, 2 Ru at 2.38 Å and 5 Y (4 at 3.00 and 1 at 3.27 Å) [1 more Y at 3.39 Å]"}, "shortest_distances_of_other_pairs_Å": {"Si–Si": 3.8}, "lowest_mixture_of_other_formulas": [{"formula": "YCoSi", "space_group": "P4/nmm", "share_of_atoms": 0.5, "formation_energy_eV_per_atom": -0.712, "structure_is_by_analogy": true}, {"formula": "YRuSi", "space_group": "P4/nmm", "share_of_atoms": 0.5, "formation_energy_eV_per_atom": -0.886, "structure_is_by_analogy": true}], "energy_above_that_mixture_meV_per_atom": 4}, "structure": {"cell": {"a": 4.048, "c": 6.657}, "sites": [["Y", "2g", 0, 0.5, 0.322], ["Co", "1a", 0, 0, 0], ["Ru", "1b", 0.5, 0.5, 0], ["Si", "2g", 0, 0.5, 0.8127]], "relaxed_in": "r²SCAN", "before_relaxation": {"source": "a calculated one from the Open Quantum Materials Database", "space_group": "P-4m2", "cell": {"a": 4.049, "c": 6.665}, "sites": [["Y", "2g", 0, 0.5, 0.3239], ["Co", "1a", 0, 0, 0], ["Ru", "1b", 0.5, 0.5, 0], ["Si", "2g", 0, 0.5, 0.8096]]}}, "notes_on_the_results": {"notes": ["The hull is built from a list of measured and predicted phases of these elements, in the same method. Most of those were relaxed by a learned potential and then loosely by DFT, which in a few left the potential's cell as it was. Where a further search of such a phase's structure and magnetic order ended lower and lowers the hull, that result counts.", "The formation energy is relative to hcp Y (ferromagnetic in r²SCAN, unlike the real metal; the moments lower that metal by about 40 meV per Y atom), ferromagnetic fcc Co (lower in r²SCAN than its usual form), hcp Ru and diamond Si.", "The relaxed crystal is itself among the listed phases, one from OQMD.", "DFT often gives a metal weak moments that the real one lacks, so this one's may not be real."]}, "run_times": {"relaxation_and_ground_state": ["The learned potential PET-OMat, first guess at the structure, which DFT may not use (6 atoms): 12 s on 4 vCPUs (AMD EPYC).", "r²SCAN single point, 11 runs: from 11 s (6 atoms, 384 k-points, light settings) to 78 s (12 atoms, 192 k-points, spin-polarised, light settings) on 4 vCPUs (AMD EPYC), summing to 5.9 min.", "r²SCAN single point (12 atoms, 192 k-points, spin-polarised, light settings): 32 s on 16 vCPUs (AMD EPYC).", "r²SCAN relaxation (6 atoms, 384 k-points, spin-polarised, 6 steps): 22 s on 16 vCPUs (AMD EPYC).", "r²SCAN relaxation (6 atoms, 384 k-points, 6 steps): 16 s on 4 vCPUs (AMD EPYC).", "r²SCAN single point with band energies (6 atoms, 810 k-points, bands at 193 k-points, spin-polarised): 23 s on 16 vCPUs (AMD EPYC).", "Together these used 46 vCPU-minutes."]}}